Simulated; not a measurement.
{"formula": "K2CuBr5", "space_group": "I4mm", "property": "effective masses", "method": {"name": "r²SCAN+rVV10 without spin–orbit coupling or phonons, as the bare bands' conductivity masses, averaged over each edge's carriers at 300 K", "program": "The DFT code and BoltzTraP2 26.3.1"}, "notes": ["A carrier's mass is the harmonic mean over directions.", "The distance to the next band is the least at one k-point, among the states within 0.1 eV of the edge.", "Coordinates of k are in the reciprocal axes of the conventional cell."], "caution": "Some of these results are doubtful; see the notes after them.", "structure": {"cell": {"a": 7.541, "c": 8.609}, "sites": [["K", "4b", 0, 0.5, 0], ["Cu", "2a", 0, 0, 0.2164], ["Br", "2a", 0, 0, 0.9092], ["Br", "8c", 0.2215, 0.2215, 0.253]], "relaxed_in": "r²SCAN+rVV10", "starting_structure": "a calculated one from the Alexandria database"}, "values": {"electron_mass_mₑ": 0.89, "electron_masses_by_direction_mₑ": {"in the ab plane": 0.6, "along c": 20}, "electron_density_of_states_mass_mₑ": 2.0, "effective_density_of_conduction_states_at_300_K_per_cm3": 7.2e+19, "conduction_bottom_at": "zone-boundary point k = (0, 0, 1)", "distance_to_the_next_conduction_band_eV": 3.72, "hole_mass_mₑ": 1.4, "hole_masses_by_direction_mₑ": {"in the ab plane": 1.2, "along c": 2.0}, "hole_density_of_states_mass_mₑ": 5.2, "effective_density_of_valence_states_at_300_K_per_cm3": 3e+20, "valence_top_at": "zone-boundary point k = (0.5, 0, 0.5)", "distance_to_the_next_valence_band_eV": 0.03}, "ground_state": {"method": "r²SCAN+rVV10", "program": "dft", "energy_above_hull_meV_per_atom": 42, "magnetic_order": "none"}, "notes_on_the_results": {"notes": ["HSE06 puts the valence top at zone-boundary point k = (0.5, 0.5, 0), so the holes' masses may differ from these.", "The gap of these bands, 0.41 eV, is well under HSE06's with spin–orbit coupling, 0.77, so their edges may be other states than the real ones, or have other shapes.", "The remaining notes are on the crystal's structure and ground state.", "In r²SCAN+rVV10, a gap as narrow as this crystal's is often half the real one, or less."], "on_the_method": {"known_error": "These bands' gap is far from HSE06's, which our tests don't cover, and a light band's mass can then be off by a factor of two or more."}}, "run_times": {"this_property": ["r²SCAN+rVV10 single point with band energies, 2 runs (8 atoms, 5×5×5 k-mesh): 9 s (bands at 1 k-point) and 15 s (bands at 30 k-points) on 4 vCPUs.", "r²SCAN+rVV10 single point with band energies, 5 runs (8 atoms, 5×5×5 k-mesh): from 13 s (bands at 173 k-points) to 24 s (bands at 254 k-points) on 16 vCPUs, summing to 81 s.", "BoltzTraP2, band interpolation and Boltzmann transport (8 atoms, 4 bands, 668 irreducible k-points): 15 s on 4 vCPUs (Intel Xeon).", "Together these used 24 vCPU-minutes."]}}